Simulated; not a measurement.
{"formula": "Sc2Zr3Fe2", "space_group": "C2/m", "property": "magnetocrystalline anisotropy and orbital moments", "method": {"name": "r²SCAN with spin–orbit coupling, in the projected form, by second variation, summed by tetrahedra", "program": "dft", "known_error": "On 20 ferromagnetic metals in our tests, given their measured structures and orders, it had the measured easy direction for 16 and the anisotropy constant within a factor of two for 10, but another order can reverse its sign. r²SCAN has no unique form for spins that can tilt. On 60 random magnets with small cells, in the DFT code but with smearing, older PAW data and coarser k-meshes, the spin–orbit part in its multicollinear form, which we trust less, differed from the projected form's by a median of 21%, and had the other sign for 6. In the projected form, second variation came within 10% of self-consistent runs for 56 of the 58 of those that had both."}, "notes": ["The anisotropy is for 0 K, and includes the dipolar energy. We haven't tested the orbital moments against measurements.", "An element's sites are numbered as they come in the structure.", "The remaining notes are on the crystal's structure and ground state.", "r²SCAN puts the magnetic metals Cr, Fe and Co too low in energy beside many of their compounds, so one that has been made can seem unstable, most of all where that element is among its competing phases.", "r²SCAN can give a metal moments that are too large, or that the real one lacks, and can choose the wrong order."], "values": {"anisotropy_constant_MJ_per_m3": 0.038, "anisotropy_energy_meV_per_magnetic_atom": 0.017, "easy_axis": "[0.62 0 1]", "hard_axis": "[1 0 −0.81]", "direction_is_clear_of_the_k_point_error": false, "orbital_moments_μB": {"spins along [0.62 0 1]": {"Sc": -0.002, "Zr2": -0.006, "Fe": 0.029}, "spins along b": {"Sc": -0.002, "Zr2": 0.001, "Fe": 0.027}}}, "structure": {"cell": {"a": 11.11, "b": 3.379, "c": 8.288, "beta": 116.64}, "sites": [["Sc", "4i", 0.3423, 0, 0.1876], ["Zr", "2a", 0, 0, 0], ["Zr", "4i", 0.1162, 0, 0.4363], ["Fe", "4i", 0.3253, 0, 0.7609]], "relaxed_in": "r²SCAN", "starting_structure": "a calculated one from the Alexandria database"}, "ground_state": {"method": "r²SCAN", "program": "dft", "energy_above_hull_meV_per_atom": 109, "magnetic_order": "antiferromagnetic"}, "notes_on_the_results": {"notes": ["In the calculated order, spins are parallel out to 3.38 Å, and opposed in all of the Fe–Fe pairs at 4.12 Å and in all at 4.23 Å. The real crystal's pattern can be another.", "Spin–orbit coupling is added to the collinear state by second variation. In r²SCAN the spin moments within atomic spheres are Sc ±0.13, Zr2 ±0.05, Fe ±1.58 μB.", "The easiest direction comes out as [0.62 0 1]. Spins along b cost 0.0166 meV per magnetic atom more, and along [1 0 −0.81], the hardest, 0.1288. The barrier between the first two is K = 0.0384 MJ/m³, to within about 0.0293 from the k-points and how they are summed. K is too near its error, so which direction is easier isn't settled.", "In meV per magnetic atom, the energy along b less that along [0.62 0 1] is made of +0.0243 from spin–orbit coupling in second variation with smearing, −0.0010 from removing the smearing and −0.0067 from the dipolar fields between the atoms (without a sample's shape). Half the change in each element's spin–orbit energy is Sc +0.0001, Zr +0.0534, Fe −0.0303. That splits what two elements cause together equally between them, and would add up to the first part if second order were exact.", "Orbital moments are means over a site's atoms, projected on orthogonalised (Löwdin) atomic orbitals, in second variation, and positive where parallel to the atom's spin.", "The dipolar part is summed over the spin density of the run without spin–orbit coupling. It leaves out each atom's field on itself, taking an atom to be all the points that lie nearest to it. With touching spheres as the atoms, it would be −0.0061 meV per magnetic atom, in place of −0.0067.", "In its projected form, r²SCAN sees the spin density only along the direction that is being tested, so a tilt of the spins away from that direction has no exchange field.", "The finest k-mesh has 7,776 points. The directions' energies are summed on it by tetrahedra, which have no smearing but converge more slowly with the k-mesh. The density, the spin and orbital moments and the elements' shares have a Gaussian smearing of 0.1 eV. The PAW data and the cutoff, of 561 eV, are the defaults of the DFT code."]}, "run_times": {"this_property": ["r²SCAN single point (7 atoms, 288 k-points, spin-polarised): 1.7 min on 4 vCPUs (Intel Xeon).", "NumPy and SciPy, dipolar sum over the spin density: 5 s on 4 vCPUs (Intel Xeon).", "r²SCAN single point with force-theorem magnetic anisotropy, continued from the converged state, 2 runs (7 atoms, 288 k-points, spin-polarised): 13 min (2,304-point k-mesh for the non-self-consistent bands) and 30 min (7,776-point k-mesh for the non-self-consistent bands) on 4 vCPUs (Intel Xeon).", "Together these used 3.0 vCPU-hours."]}}